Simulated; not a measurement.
{"formula": "Ca12Bi4PN3", "space_group": "Im-3m", "property": "large polarons", "method": {"name": "r²SCAN+rVV10, by Fröhlich's model and Feynman's solution of it, from the band masses, the Born charges and the vibrations at Γ, with the response to a field in r²SCAN", "program": "dft", "known_error": "In our tests on six simple semiconductors and halides, the electrons' coupling lay within 20% of the value that follows from measurements in five (listed by Devreese, arXiv:cond-mat/0004497) and was half of it in CuCl (whose measured phonon we took from memory), and holes, edges of d or f bands and compounds of Pb, Bi or Po weren't tested."}, "notes": ["Spin–orbit coupling is left out. Where an edge is made of the levels of Bi, other than s levels, it can change that carrier's mass severalfold, and the other values change with the mass.", "Masses are in electron masses, at the polar phonons' energy from each band edge, and α is the Fröhlich coupling. The model leaves out short-range forces, which can trap a carrier whatever its α.", "The remaining notes are on the crystal's structure and ground state.", "The ground state's two gaps alone don't show whether spin–orbit coupling has inverted the bands.", "Without spin–orbit coupling, the gap in r²SCAN+rVV10 of a compound of Pb, Bi or Po can be far wider than the real one, as it is in PbTe and Bi₂Te₃.", "With spin–orbit coupling a gap in r²SCAN+rVV10 is usually too narrow, unless the bands are inverted, so it needn't be nearer the real one than the gap without."], "caution": "Some of these results are doubtful; see the notes after them.", "structure": {"cell": {"a": 9.985}, "sites": [["Ca", "12d", 0.25, 0, 0.5], ["Ca", "12e", 0.2666, 0, 0], ["Bi", "8c", 0.25, 0.25, 0.25], ["P", "2a", 0, 0, 0], ["N", "6b", 0, 0.5, 0.5]], "relaxed_in": "r²SCAN+rVV10", "starting_structure": "a calculated one from the Alexandria database"}, "values": {"electron_frohlich_coupling": 0.687, "electron_polaron_binding_meV": 21, "electron_polaron_mass_m_e": 0.29, "hole_frohlich_coupling": 0.594, "hole_polaron_binding_meV": 18, "hole_polaron_mass_m_e": 0.25, "mean_longitudinal_polar_phonon_meV": 31}, "ground_state": {"method": "r²SCAN+rVV10", "program": "dft", "energy_above_hull_meV_per_atom": 30, "magnetic_order": "none"}, "notes_on_the_results": {"notes": ["ε∞ is 10.41 and ε₀ is 28.7, and 1/ε∞ − 1/ε₀, as a mean over directions, is 0.0611. The longitudinal polar modes that screen most lie between 13 and 61 meV. One mean stands for them only roughly.", "Electrons: the conductivity mass is 0.25, and α uses ⟨√m⟩² = 0.26, over 2 bands. Summed over the polar modes, α is 0.69, and with a mean phonon of 31 meV the length √(ħ/2mω) is 21.8 Å. The polaron is bound by 21.2 meV, and its mass is 0.29. By direction and band, the masses run from about 0.12 to 0.77 or more, so one mass stands for them only roughly.", "Holes: the conductivity mass is 0.23, and α uses ⟨√m⟩² = 0.20, over 3 bands. Summed over the polar modes, α is 0.59, and with a mean phonon of 31 meV the length √(ħ/2mω) is 25.2 Å. The polaron is bound by 18.3 meV, and its mass is 0.25. By direction and band, the masses run from about 0.072 to 0.32 or more, so one mass stands for them only roughly.", "With so narrow a calculated gap, ε∞ and a light band's mass can be far off, and the polarons' values with them.", "Spin–orbit coupling more than halves the gap in r²SCAN+rVV10, so these values, which leave it out, may be far off."]}, "run_times": {"this_property": ["r²SCAN+rVV10 finite-difference Γ-point phonons with their ground state (20 atoms, 5×5×5 k-mesh): 4.9 min on 16 vCPUs (Intel Xeon).", "r²SCAN DFPT permittivity and Born charges with their ground state (20 atoms, 5×5×5 k-mesh, 7×7×7 k-mesh for the density and further k-points of its own for the field's response): 3.6 min on 16 vCPUs (Intel Xeon).", "r²SCAN+rVV10 single point with band energies (20 atoms, 4×4×4 k-mesh, bands at 49 k-points): 22 s on 16 vCPUs (Intel Xeon).", "Together these used 2.4 vCPU-hours."]}}